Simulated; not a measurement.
{"formula": "CrCuAl", "space_group": "P4/nmm", "property": "magnetic ground state among collinear orders", "method": {"name": "r²SCAN", "program": "dft", "known_error": "On metals of V to Ni other than oxides and halides in our tests, it told rightly whether a magnet has a net moment or is an antiferromagnet in 82 of 96, made strong magnets' net moments 14% too large on average, and gave moments to 13 of 22 that have no magnetic order. Its competing phases and elements may have used any of our builds. Put on one zero, their energies agreed within 0.13 meV per atom in nine of ten, but about one magnetic run in fifty ended in another state."}, "notes": ["The moments are spins alone, and a site's is that within a sphere whose radius is about 0.4 of its atom's shortest bond.", "r²SCAN puts the magnetic metals Cr, Fe and Co too low in energy beside many of their compounds, so one that has been made can seem unstable, most of all where that element is among its competing phases.", "Plain r²SCAN's moments in the antiferromagnetic metals that we tested were about right where the measured ones are large, but 1 to 2 μB too high where those are about 2 μB or less. Plain r²SCAN also gives moments, small or large, to many metals that have no magnetic order."], "caution": "Some of these results are doubtful; see the notes after them.", "values": {"magnetic_order": "antiferromagnetic", "kind_of_order_is_decided_in_this_method": true, "net_moment_μB_per_formula_unit": 0.0, "site_moments_μB": {"Cr": [2.12, -2.12], "Al": [0.04, -0.04]}, "list_of_orders": [{"order": "the ground state's order (spins opposed in all of the Cr–Cr pairs at 2.47 Å and all at 7.55 Å)", "energy_meV_per_magnetic_atom": -231}, {"order": "spins opposed in all of the Cr–Cr pairs at 2.47 Å and none at 7.55 Å", "energy_meV_per_magnetic_atom": -227}, {"order": "spins opposed in half of the Cr–Cr pairs at 2.47 Å and half at 7.55 Å (0.6 μB on Cr)", "energy_meV_per_magnetic_atom": -3.6}, {"order": "no moments", "energy_meV_per_magnetic_atom": 0}]}, "structure": {"origin_choice": 2, "cell": {"a": 3.002, "c": 8.502}, "sites": [["Cr", "2c", 0.25, 0.25, 0.074], ["Cu", "2c", 0.25, 0.25, 0.4187], ["Al", "2c", 0.25, 0.25, 0.7401]], "relaxed_in": "r²SCAN", "starting_structure": "a calculated one from the Alexandria database"}, "ground_state": {"method": "r²SCAN", "program": "dft", "energy_above_hull_meV_per_atom": 59}, "notes_on_the_results": {"notes": ["By their coarse meshes of k-points, the list's energies can be several meV off.", "Spins are opposed in all of the Cr–Cr pairs at 2.47 Å and in none at 3.00 Å. The spins form alternating (100) layers, 1.5 Å apart.", "This is the lowest state found from 21 collinear starts. The list's distances and energies, per Cr, are from rougher runs with fewer k-points, on one structure close to the final one. With the two compared states relaxed and with the full k-points, this state lies 129 meV per Cr below the state without moments."]}}